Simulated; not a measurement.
{"formula": "FeIr2Cu", "space_group": "R-3m", "property": "magnetic ground state among collinear orders", "method": {"name": "r²SCAN", "program": "dft", "known_error": "On metals of V to Ni other than oxides and halides in our tests, it told rightly whether a magnet has a net moment or is an antiferromagnet in 82 of 96, made strong magnets' net moments 14% too large on average, and gave moments to 13 of 22 that have no magnetic order. Its competing phases and elements may have used any of our builds. Put on one zero, their energies agreed within 0.13 meV per atom in nine of ten, but about one magnetic run in fifty ended in another state."}, "notes": ["The moments are spins alone, and a site's is that within a sphere whose radius is about 0.4 of its atom's shortest bond.", "The values with spin–orbit coupling rest on a further run, with no atom moved and the spins started along c. All the others leave it out.", "r²SCAN puts the magnetic metals Cr, Fe and Co too low in energy beside many of their compounds, so one that has been made can seem unstable, most of all where that element is among its competing phases.", "Plain r²SCAN's moments in the antiferromagnetic metals that we tested were about right where the measured ones are large, but 1 to 2 μB too high where those are about 2 μB or less. Plain r²SCAN also gives moments, small or large, to many metals that have no magnetic order."], "caution": "Some of these results are doubtful; see the notes after them.", "structure": {"cell": {"a": 2.69, "c": 25.366}, "sites": [["Fe", "3a", 0, 0, 0], ["Ir", "6c", 0, 0, 0.2513], ["Cu", "3b", 0, 0, 0.5]], "relaxed_in": "r²SCAN", "starting_structure": "a calculated one from the Alexandria database"}, "values": {"magnetic_order": "antiferromagnetic", "kind_of_order_is_decided_in_this_method": true, "net_moment_μB_per_formula_unit": 0.0, "site_moments_μB": {"Fe": [3.08, -3.08], "Ir": [0.25, -0.25]}, "with_spin_orbit": {"sizes_of_spin_moments_μB": {"Fe": 3.05, "Ir": 0.21}}, "without_it_on_the_same_k_points": {"sizes_of_spin_moments_μB": {"Fe": 3.08, "Ir": 0.26}}, "list_of_orders": [{"order": "the ground state's order (spins opposed in none of the Fe–Fe pairs at 2.69 Å, none at 4.65 Å and all at 8.62 Å)", "energy_meV_per_magnetic_atom": -24}, {"order": "parallel spins", "energy_meV_per_magnetic_atom": 0}, {"order": "spins opposed in 1/3 of the Fe–Fe pairs at 2.69 Å, 2/3 at 4.65 Å and 5/6 at 8.62 Å", "energy_meV_per_magnetic_atom": 8.2}, {"order": "spins opposed in 2/3 of the Fe–Fe pairs at 2.69 Å, 1/3 at 4.65 Å and 1/3 at 8.62 Å", "energy_meV_per_magnetic_atom": 71}]}, "ground_state": {"method": "r²SCAN", "program": "dft", "energy_above_hull_meV_per_atom": 76}, "notes_on_the_results": {"notes": ["By their coarse meshes of k-points, the list's energies can be several meV off.", "Spins are parallel out to 8.07 Å, and opposed in all of the Fe–Fe pairs at 8.60 Å and in all at 9.01 Å. The spins form alternating (001) layers, 8.5 Å apart.", "This is the lowest state found from seven collinear starts. The list's distances and energies, per Fe, are from rougher runs with fewer k-points, on the structure relaxed from parallel spins. With the two compared states relaxed and with the full k-points, this state lies 24 meV per Fe below parallel spins. The list leaves out further states, from +100 up."]}}